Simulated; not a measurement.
{"formula": "NdGeBO5", "space_group": "P2_1/c", "property": "refractive index and optical absorption", "method": {"name": "r²SCAN by independent particles, moved to HSE06's gap, without excitons, local fields, phonons or spin–orbit coupling", "program": "our DFT code"}, "notes": ["The 4f electrons of Nd are held in the core, so every transition from or to them is missing, and the real crystal can absorb light below these onsets.", "The onsets share the error of HSE06's gap. In our tests on 19 crystals other than halides to which it gave over 6 eV, HSE06 missed the measured gap, mostly an edge of absorption, by 0.65 eV on average, and was usually too narrow.", "The remaining notes are on the crystal's structure and ground state.", "Nd is calculated as trivalent, with its 4f electrons held in the core, so their moment and levels are left out. Its PAW file is pslibrary's, regenerated with an added f projector that was set by agreement with VASP.", "The gap in r²SCAN is usually too narrow, but the 4f levels that are left out, above all Pr's and Tb's, can really lie inside a wide gap, and make the real one narrower still."], "values": {"refractive_index_at_long_wavelengths": 1.79, "electronic_permittivity": 3.2, "refractive_index_at_589_nm": 1.81, "refractive_index_at_589_nm_by_polarisation": {"along b": 1.8, "nearly perpendicular to the bc plane": 1.81, "at 6° from c": 1.82}, "birefringence_at_long_wavelengths": 0.02, "birefringence_at_589_nm": 0.021, "abbe_number": 60, "onset_of_direct_absorption_at_1_per_μm_eV": 6.54, "onset_above_band_gap_eV": 0.39, "onset_of_direct_absorption_at_10_per_μm_eV": 7.09, "direct_absorption_at_589_nm_per_μm": 0, "efficiency_of_an_ideal_solar_cell_0.5_μm_thick_by_direct_absorption_percent": 0.0}, "structure": {"cell": {"a": 4.974, "b": 7.616, "c": 10.059, "beta": 91.95}, "sites": [["Nd", "4e", 0.0057, 0.1085, 0.18], ["Ge", "4e", 0.4728, 0.7342, 0.5757], ["B", "4e", 0.4553, 0.0963, 0.6689], ["O", "4e", 0.2239, 0.5892, 0.528], ["O", "4e", 0.266, 0.6048, 0.8113], ["O", "4e", 0.2985, 0.1596, 0.7963], ["O", "4e", 0.3323, 0.5794, 0.1495], ["O", "4e", 0.3386, 0.2142, 0.5637]], "relaxed_in": "r²SCAN", "starting_structure": "a measured one from the Crystallography Open Database"}, "ground_state": {"method": "r²SCAN", "program": "our DFT code", "energy_above_hull_meV_per_atom": 2, "magnetic_order_without_4f_moments": "none"}, "notes_on_the_results": {"notes": ["Every transition is moved up by 1.18 eV, which makes the least direct gap 6.26 eV, as in HSE06. The band gap in HSE06 is 6.15 eV, and without phonons nothing is absorbed between the two.", "The transition across r²SCAN's least direct gap, at Γ, is forbidden or nearly so: its Kane energy 2|p|²/m is under 0.01 eV. The first transition at that point whose mean Kane energy is 1 eV or more lies 0.24 eV higher.", "Some polarisation reaches 1 per μm at 6.50 eV, and at 6.84 eV all of them do, a spread of 0.34 eV. The first polarisation lies at 24° from c and the last at 21° from a, 85° apart.", "Up to 13 eV, the mean ε₂, smoothed, has a peak of 4.3 at 10.4 eV."], "on_the_method": {"known_error": "We have no test with 4f electrons held in the core, and in our tests on 54 other crystals with direct gaps over 1.2 eV, it missed the refractive index measured below the gap by 3% on average."}}, "run_times": {"this_property": ["Our DFT code, HSE06 single point with band energies (32 atoms, 16 k-points, bands at 4 k-points): 3.1 min on 16 vCPUs (AMD EPYC).", "Our DFT code, r²SCAN single point with independent-particle optics, 2 runs (32 atoms, 54 k-points): 18 s (1 k-point for the optics, 77 empty bands) and 6.3 min (107 empty bands) on 16 vCPUs (AMD EPYC).", "Together these used 2.6 vCPU-hours."]}}